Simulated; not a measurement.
{"formula": "La2Fe17C2", "space_group": "C2/m", "property": "magnetic ground state among collinear orders", "method": {"name": "r²SCAN", "program": "dft", "known_error": "On metals of V to Ni other than oxides and halides in our tests, it told rightly whether a magnet has a net moment or is an antiferromagnet in 82 of 96, made strong magnets' net moments 14% too large on average, and gave moments to 13 of 22 that have no magnetic order. Its competing phases and elements may have used any of our builds. Put on one zero, their energies agreed within 0.13 meV per atom in nine of ten, but about one magnetic run in fifty ended in another state."}, "notes": ["The moments are spins alone, and a site's is that within a sphere whose radius is about 0.4 of its atom's shortest bond.", "A label such as Fe1 counts that element's sites, in the structure's order.", "Moments that are too large can reverse the polarisation's sign, as they do in iron.", "r²SCAN puts the magnetic metals Cr, Fe and Co too low in energy beside many of their compounds, so one that has been made can seem unstable, most of all where that element is among its competing phases.", "In our tests r²SCAN made most magnetic metals' net moments too large, a few by over half. A weak moment can be several times too large, and even a large one may not be real."], "caution": "Some of these results are doubtful; see the notes after them.", "structure": {"cell": {"a": 9.751, "b": 8.913, "c": 6.557, "beta": 98.42}, "sites": [["La", "4i", 0.3539, 0, 0.1721], ["Fe", "2a", 0, 0, 0], ["Fe", "4f", 0.25, 0.25, 0.5], ["Fe", "4h", 0, 0.2691, 0.5], ["Fe", "4i", 0.0966, 0, 0.4058], ["Fe", "4i", 0.337, 0, 0.648], ["Fe", "8j", 0.0988, 0.2408, 0.1583], ["Fe", "8j", 0.1434, 0.141, 0.7863], ["C", "4e", 0.25, 0.25, 0]], "relaxed_in": "r²SCAN", "starting_structure": "a guess, made by putting other elements into a known structure and scaling its cell"}, "values": {"magnetic_order": "ferromagnetic", "kind_of_order_is_decided_in_this_method": true, "net_moment_μB_per_formula_unit": 41.44, "magnetisation_T": 1.71, "site_moments_μB": {"La": -0.2, "Fe1": 2.85, "Fe2": 2.75, "Fe3": 2.86, "Fe4": 2.99, "Fe5": 2.92, "Fe6": 2.41, "Fe7": 2.27, "C": -0.21}, "spin_polarisation_at_fermi_level_percent": -11, "list_of_orders": [{"order": "parallel spins", "energy_meV_per_magnetic_atom": 0}, {"order": "spins opposed in none of the Fe4–Fe4 pairs at 2.40 Å, none of the Fe2–Fe3 pairs at 2.44 Å, half of the Fe1–Fe7 pairs at 2.46 Å and none of the Fe4–Fe5 pairs at 2.63 Å", "energy_meV_per_magnetic_atom": 55}, {"order": "spins opposed in none of the Fe4–Fe4 pairs at 2.40 Å, none of the Fe2–Fe3 pairs at 2.44 Å, all of the Fe1–Fe7 pairs at 2.46 Å and none of the Fe4–Fe5 pairs at 2.63 Å", "energy_meV_per_magnetic_atom": 77}, {"order": "spins opposed in all of the Fe4–Fe4 pairs at 2.40 Å, half of the Fe2–Fe3 pairs at 2.44 Å, none of the Fe1–Fe7 pairs at 2.46 Å and all of the Fe4–Fe5 pairs at 2.63 Å", "energy_meV_per_magnetic_atom": 310}]}, "ground_state": {"method": "r²SCAN", "program": "dft", "energy_above_hull_meV_per_atom": 97}, "notes_on_the_results": {"notes": ["By their coarse meshes of k-points, the list's energies can be several meV off.", "The polarisation is averaged over about 0.1 eV, and is negative since it favours the minority spin.", "This is the lowest state found from 50 collinear starts. The list's distances and energies, per Fe, are from rougher runs with fewer k-points, on the structure relaxed from parallel spins. With the two compared states relaxed and with the full k-points, the best other state lies 46 meV per Fe higher. The list leaves out further states, from +117 up."]}}